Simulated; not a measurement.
{"formula": "Co3AlC", "space_group": "Pm-3m", "property": "surface energy and work function", "of": {"face": "(1 1 0)", "termination": "half a plane of Co, with CoAlC at 1.31 Å beneath it as cut"}, "method": {"name": "r²SCAN on a slab", "program": "dft", "known_error": "In our r²SCAN tests on four faces of Fe and Ni, work functions were 0.25 to 1.0 eV too low, and Fe's mean surface energy matched measurement; other magnets' are untested."}, "notes": ["The slab was started in the crystal's magnetic order, and no other was tried at the face.", "The surface stress is rough: in our test on one face of a metal, it went from 0.8 to 1.9 N/m with the mesh and the thickness.", "The moments are sizes, for each element's outermost atoms, however deep those lie. Each is within a sphere whose radius is about 0.4 of its atom's shortest bond, so a change in that bond at the face changes the value by that alone.", "The cut leaves half of one plane on each side, and a face that ends in a whole plane can have very different values.", "The cut breaks 30.7 Co–Al (2.63 Å), 30.7 Co–Co (2.63 Å) and 10.2 Co–C (1.86 Å) bonds per nm², for the two new faces together.", "The slab is bare and stoichiometric. A learned potential (PET-OMat) chose its cut and starting positions, from which r²SCAN relaxed it. A reconstruction may have been missed, and no other thickness was tried.", "The remaining notes are on the crystal's structure and ground state.", "r²SCAN puts the magnetic metals Cr, Fe and Co too low in energy beside many of their compounds, so one that has been made can seem unstable, most of all where that element is among its competing phases.", "r²SCAN can give a metal moments that are too large, or that the real one lacks, and can choose the wrong order."], "values": {"surface_energy_J_per_m2": 2.51, "work_function_eV": 4.49, "tensile_surface_stress_averaged_over_directions_N_per_m": 3.2, "outer_atoms_move_out_from_slab_middle_A": {"Co": -0.17}, "moment_within_spheres_of_topmost_atoms_μB": {"Co": 1.66}, "their_moment_within_spheres_in_the_crystal_μB": {"Co": 0.99}}, "structure": {"cell": {"a": 3.718}, "sites": [["Co", "3c", 0, 0.5, 0.5], ["Al", "1a", 0, 0, 0], ["C", "1b", 0.5, 0.5, 0.5]], "relaxed_in": "r²SCAN", "starting_structure": "a calculated one from the Materials Project", "slab": {"atoms": 40, "thickness_A": 10.5, "surface_cell": {"a": 5.26, "b": 7.44, "gamma": 90.0}}}, "ground_state": {"method": "r²SCAN", "program": "dft", "energy_above_hull_meV_per_atom": 112, "magnetic_order": "ferromagnetic"}, "notes_on_the_results": {"notes": ["Another cut of this face gives 2.51 J/m², as the mean of its two sides."]}, "run_times": {"this_property": ["The learned potential PET-OMat, first guess at the structure, which DFT may not use (5 atoms): 9 s on 4 vCPUs (AMD EPYC).", "The learned potential PET-OMat, screening and relaxations of candidate slabs, 3 runs (at most 96 atoms): from 31 s (1 face) to 2.3 min (7 faces) on 16 vCPUs (AMD EPYC), summing to 3.4 min.", "r²SCAN relaxation in a fixed cell (15 atoms, 100 k-points, spin-polarised, cell with vacuum, 7 steps): 2.0 min on 4 vCPUs (Intel Xeon Platinum 8488C).", "r²SCAN relaxation in a fixed cell (40 atoms, 35 k-points, spin-polarised, cell with vacuum, 5 steps): 5 s on one H100 GPU.", "r²SCAN relaxation in a fixed cell (50 atoms, 28 k-points, spin-polarised, cell with vacuum, 10 steps): 3.3 min on 16 vCPUs (AMD EPYC).", "r²SCAN single point, 4 runs (spin-polarised): from 12 s (5 atoms, 4,050 k-points) to 5.7 min (10 atoms, 2,200 k-points) on 4 vCPUs, summing to 11 min.", "r²SCAN single point, 2 runs (spin-polarised, cell with vacuum): 2.1 min (40 atoms, 88 k-points) and 3.0 min (50 atoms, 66 k-points) on 16 vCPUs (AMD EPYC).", "r²SCAN relaxation in a fixed cell, 2 runs (spin-polarised, cell with vacuum, 5 steps): 33 s (25 atoms, 49 k-points) and 40 s (20 atoms, 70 k-points) on 16 vCPUs (AMD EPYC).", "r²SCAN single point, 2 runs (spin-polarised, cell with vacuum): 34 s (25 atoms, 121 k-points) and 51 s (20 atoms, 165 k-points) on 16 vCPUs (AMD EPYC).", "r²SCAN single point, 2 runs (5 atoms, spin-polarised): 53 s (3,751 k-points) and 60 s (4,125 k-points) on 4 vCPUs (AMD EPYC).", "Together these used 4.8 vCPU-hours and 5 s of an H100.", "These runs were for 5 cuts of its faces together."]}}